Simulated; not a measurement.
{"material": "amorphous Nb₀.₇Si₀.₃O₂.₃₅ on InAlAs₂", "family": "amorphous insulators on silicon, germanium and other cubic channels", "design": {"channel": "InAlAs2", "host": "Nb", "guest": "Si", "share": 0.3, "nitrogen": 0}, "what": "one cell of amorphous Nb₀.₇Si₀.₃O₂.₃₅", "formula": "Nb22O73Si9", "method": "Quenched from the melt with the learned potential PET-MAD, which also gave the vibrations, and relaxed with its cell in r²SCAN (our DFT code). The gap with vibrations is from one snapshot, so its difference from the gap at rest is noisy. A gap is at Γ. It passes over one filled level for every 20 anions, and up to as many empty ones that are spread over fewer than ten atoms. The number of empty levels that are passed over is 1 in r²SCAN, 0 in HSE06, and in dielectric-dependent PBE0 0 at rest and 1 in the snapshot. So those four gaps may not all end on the same level. With no empty level passed over in each, and the same filled ones, the gaps would be 3.56, 4.61, 5.72 and 5.65 eV. Our DFT code is version 0.2.0, and VASP is version 6.6.1, in our patched build r10. PET-MAD gives forces in two ways, as the gradient of its energy and by a quicker direct prediction, which needn't agree with it. This cell was quenched with the gradient, and the glasses in the method's own check against measurements with the direct forces. The optical permittivity is from r²SCAN in VASP.", "check_against_measurements": {"summary": "This method failed its check, against internal photoemission from one group on 12 channels and photoemission from seven groups on silicon. Between channels, a change in the insulator's conduction edge over the channel's valence edge was 0.68 eV off (root mean square), where 0.5 was allowed and predicting no change gives 0.70. A change of insulator was 0.69 eV off for electrons, against 0.64, and 0.87 for holes, against 0.92. Without silica, both were about twice as far off as predicting no change. Against internal photoemission, the conduction edges of insulators other than silica lay 0.5 eV too low on silicon, on average, and 0.5 eV too high on germanium. Barriers for holes were 0.7 eV too high on average, and Al₂O₃'s and HfO₂'s on silicon 0.9 to 2.3 eV too high. Nine of the alloy channels weren't compared, SiGe among them. The channel's gap, which the barrier for electrons subtracts, is unchecked, as are the density, the permittivity and the bonds.", "properties": {}}, "caveats": ["By our own rule, a cell is partly crystallised if its cations' strongest Bragg peak is over half a perfect crystal's. Glassy ones have 0.15 to 0.4 of it, and some lie between.", "The hybrid's gaps of these glasses can miss those of real films by about 2 eV either way. Silica's is 9.9 eV against a measured 8.9 (Afanas'ev and Stesmans, 2000)."], "quench_ps": 13.8, "partly_crystallised": false, "density_g_cm3": 3.395, "optical_permittivity_zz": 3.482, "gap_ev": {"r2scan": 3.72, "hse06": 4.611, "dielectric_dependent_pbe0": 5.721, "dielectric_dependent_pbe0_with_vibrations": 5.774}, "cations": {"Nb": {"anions_around": 5.273, "median_bond_angstrom": 1.934}, "Si": {"anions_around": 4.0, "median_bond_angstrom": 1.617}}, "largest_force_left_ev_angstrom": 0.042, "structure_from_learned_potential": {"lattice_angstrom": [[11.971, 0.0, 0.0], [0.0, 11.971, 0.0], [0.0, 0.0, 11.971]], "sites_fractional": [["Nb", 0.6608, 0.8523, 0.4325], ["Nb", 0.1575, 0.6515, 0.3871], ["O", 0.3127, 0.9888, 0.4554], ["O", 0.4534, 0.9228, 0.905], ["O", 0.9329, 0.1022, 0.3318], ["O", 0.6792, 0.565, 0.6939], ["O", 0.8329, 0.7537, 0.9511], ["Si", 0.1915, 0.9394, 0.4205], ["O", 0.6057, 0.7287, 0.9322], ["O", 0.2272, 0.4427, 0.2171], ["Nb", 0.3563, 0.2347, 0.6407], ["O", 0.8394, 0.4065, 0.7075], ["O", 0.4076, 0.5375, 0.1333], ["O", 0.0553, 0.2471, 0.7077], ["Nb", 0.7578, 0.0474, 0.8242], ["Nb", 0.1493, 0.0776, 0.0075], ["O", 0.281, 0.3306, 0.7439], ["O", 0.0122, 0.8185, 0.6522], ["O", 0.2471, 0.9863, 0.9261], ["O", 0.6969, 0.3292, 0.5632], ["O", 0.859, 0.1679, 0.791], ["Nb", 0.042, 0.6634, 0.6575], ["Si", 0.0667, 0.9412, 0.6391], ["O", 0.2658, 0.5476, 0.836], ["Si", 0.9479, 0.1675, 0.6898], ["O", 0.2312, 0.2272, 0.3056], ["O", 0.8952, 0.6174, 0.6967], ["Si", 0.4342, 0.0389, 0.4295], ["O", 0.5443, 0.0467, 0.1028], ["O", 0.8646, 0.9591, 0.8794], ["O", 0.6131, 0.5001, 0.0351], ["O", 0.1798, 0.9398, 0.7112], ["O", 0.026, 0.968, 0.0258], ["O", 0.0773, 0.1606, 0.1411], ["Nb", 0.3188, 0.9472, 0.7867], ["O", 0.5289, 0.9466, 0.4253], ["Nb", 0.5329, 0.4509, 0.1522], ["Si", 0.8007, 0.5322, 0.7409], ["O", 0.1958, 0.805, 0.4129], ["O", 0.673, 0.1089, 0.6828], ["O", 0.6777, 0.1422, 0.4402], ["O", 0.0783, 0.6723, 0.832], ["Si", 0.2773, 0.5594, 0.1713], ["Nb", 0.2755, 0.3737, 0.3624], ["O", 0.7977, 0.2894, 0.3153], ["O", 0.2103, 0.6734, 0.6381], ["O", 0.4175, 0.3907, 0.3294], ["Nb", 0.3283, 0.6444, 0.7336], ["O", 0.6191, 0.5131, 0.2638], ["O", 0.0322, 0.3014, 0.3507], ["O", 0.0432, 0.6416, 0.2837], ["O", 0.6398, 0.5477, 0.4713], ["O", 0.0889, 0.485, 0.6842], ["Nb", 0.1313, 0.3699, 0.7684], ["O", 0.448, 0.9095, 0.6971], ["Nb", 0.7789, 0.109, 0.321], ["Si", 0.679, 0.0552, 0.0797], ["O", 0.3315, 0.1021, 0.7193], ["O", 0.302, 0.124, 0.0916], ["O", 0.271, 0.6518, 0.2683], ["Nb", 0.4349, 0.1466, 0.1586], ["O", 0.7885, 0.5376, 0.876], ["O", 0.0991, 0.9728, 0.5124], ["Nb", 0.5602, 0.6124, 0.5975], ["O", 0.4627, 0.1343, 0.5233], ["O", 0.2855, 0.2895, 0.5134], ["O", 0.9796, 0.0383, 0.6735], ["O", 0.7576, 0.9446, 0.0849], ["O", 0.7275, 0.1404, 0.172], ["Nb", 0.0892, 0.1565, 0.2893], ["Si", 0.8294, 0.348, 0.5858], ["Nb", 0.9229, 0.6099, 0.1788], ["O", 0.6853, 0.7194, 0.3418], ["O", 0.0406, 0.642, 0.5051], ["O", 0.2209, 0.6093, 0.0586], ["O", 0.5017, 0.285, 0.6598], ["O", 0.3099, 0.7821, 0.8084], ["O", 0.1221, 0.1807, 0.911], ["O", 0.8881, 0.4246, 0.4934], ["O", 0.09, 0.4236, 0.9117], ["O", 0.9315, 0.7833, 0.1478], ["O", 0.5641, 0.7489, 0.5313], ["Nb", 0.904, 0.3911, 0.336], ["Nb", 0.6144, 0.1959, 0.5764], ["Nb", 0.8934, 0.8774, 0.0333], ["O", 0.2137, 0.5097, 0.432], ["O", 0.7554, 0.8776, 0.5367], ["O", 0.7368, 0.9613, 0.3231], ["O", 0.9459, 0.4531, 0.1927], ["O", 0.1502, 0.0084, 0.311], ["O", 0.7724, 0.6287, 0.1251], ["O", 0.9943, 0.5974, 0.0387], ["Nb", 0.5377, 0.8385, 0.8125], ["Nb", 0.1203, 0.5768, 0.9413], ["O", 0.825, 0.5529, 0.327], ["O", 0.4148, 0.5563, 0.6134], ["Nb", 0.7221, 0.6399, 0.9756], ["O", 0.433, 0.1037, 0.3074], ["Si", 0.6949, 0.5854, 0.3535], ["O", 0.4951, 0.2902, 0.1323], ["O", 0.6705, 0.9144, 0.7862], ["O", 0.6871, 0.103, 0.9523], ["O", 0.4967, 0.6931, 0.742], ["O", 0.8841, 0.223, 0.5835]]}, "structure_after_r2scan": {"lattice_angstrom": [[11.768, -0.076, 0.42], [-0.076, 11.625, 0.409], [0.42, 0.409, 12.417]], "sites_fractional": [["Nb", 0.6781, 0.849, 0.4347], ["Nb", 0.1296, 0.6587, 0.3737], ["O", 0.3197, 0.9737, 0.4677], ["O", 0.4392, 0.9029, 0.9026], ["O", 0.9426, 0.0962, 0.3194], ["O", 0.6695, 0.537, 0.7067], ["O", 0.8293, 0.7582, 0.9596], ["Si", 0.201, 0.932, 0.4247], ["O", 0.6053, 0.7114, 0.9323], ["O", 0.2305, 0.4385, 0.199], ["Nb", 0.3517, 0.2385, 0.6172], ["O", 0.843, 0.399, 0.7068], ["O", 0.4069, 0.5721, 0.1425], ["O", 0.062, 0.2413, 0.7394], ["Nb", 0.7384, 0.0546, 0.8258], ["Nb", 0.1613, 0.0893, 0.0003], ["O", 0.282, 0.3358, 0.7154], ["O", 0.0074, 0.8143, 0.6601], ["O", 0.237, 0.9921, 0.9076], ["O", 0.7241, 0.3211, 0.5568], ["O", 0.8476, 0.17, 0.7765], ["Nb", 0.0392, 0.6554, 0.664], ["Si", 0.0719, 0.9363, 0.6382], ["O", 0.249, 0.5176, 0.834], ["Si", 0.9609, 0.1685, 0.6956], ["O", 0.2614, 0.2194, 0.2694], ["O", 0.8829, 0.6173, 0.6989], ["Si", 0.4435, 0.0311, 0.4351], ["O", 0.5354, 0.0706, 0.1165], ["O", 0.8509, 0.9696, 0.8796], ["O", 0.613, 0.501, 0.0576], ["O", 0.1892, 0.9269, 0.6968], ["O", 0.018, 0.9898, 0.0133], ["O", 0.0841, 0.1583, 0.1374], ["Nb", 0.3175, 0.9407, 0.7777], ["O", 0.5417, 0.9388, 0.4382], ["Nb", 0.5145, 0.4621, 0.1745], ["Si", 0.7945, 0.5191, 0.7496], ["O", 0.2044, 0.7957, 0.4101], ["O", 0.6601, 0.1111, 0.6829], ["O", 0.6876, 0.146, 0.4311], ["O", 0.067, 0.6647, 0.8323], ["Si", 0.2661, 0.5679, 0.1536], ["Nb", 0.2568, 0.3684, 0.3461], ["O", 0.8347, 0.2936, 0.3111], ["O", 0.2108, 0.6709, 0.6472], ["O", 0.403, 0.411, 0.3237], ["Nb", 0.3216, 0.6319, 0.7387], ["O", 0.6057, 0.5164, 0.2777], ["O", 0.0681, 0.2918, 0.3481], ["O", 0.9962, 0.6909, 0.3114], ["O", 0.6366, 0.533, 0.4804], ["O", 0.0783, 0.478, 0.7016], ["Nb", 0.1386, 0.3692, 0.7894], ["O", 0.4557, 0.9053, 0.6999], ["Nb", 0.7841, 0.1164, 0.308], ["Si", 0.6705, 0.0757, 0.0827], ["O", 0.331, 0.1028, 0.7048], ["O", 0.2994, 0.1042, 0.0873], ["O", 0.2213, 0.6596, 0.2377], ["Nb", 0.4069, 0.1546, 0.1765], ["O", 0.785, 0.5276, 0.8807], ["O", 0.0996, 0.9663, 0.5101], ["Nb", 0.5646, 0.5964, 0.6078], ["O", 0.4681, 0.1305, 0.5172], ["O", 0.2746, 0.2766, 0.4925], ["O", 0.9942, 0.0376, 0.682], ["O", 0.7465, 0.9579, 0.0846], ["O", 0.732, 0.1561, 0.1656], ["Nb", 0.099, 0.1459, 0.2789], ["Si", 0.852, 0.3505, 0.5873], ["Nb", 0.9111, 0.6319, 0.1912], ["O", 0.6954, 0.7146, 0.3484], ["O", 0.0473, 0.6399, 0.5175], ["O", 0.2249, 0.6043, 0.035], ["O", 0.5019, 0.2988, 0.6207], ["O", 0.3019, 0.7691, 0.8102], ["O", 0.1632, 0.2181, 0.9183], ["O", 0.9142, 0.4352, 0.4925], ["O", 0.0629, 0.4217, 0.9223], ["O", 0.9217, 0.7968, 0.1427], ["O", 0.59, 0.7412, 0.5488], ["Nb", 0.9373, 0.3972, 0.3447], ["Nb", 0.6191, 0.1971, 0.5666], ["Nb", 0.8833, 0.8942, 0.0252], ["O", 0.1728, 0.4989, 0.3994], ["O", 0.7811, 0.8802, 0.5193], ["O", 0.7431, 0.9644, 0.3134], ["O", 0.996, 0.4878, 0.2241], ["O", 0.1724, 0.0035, 0.3128], ["O", 0.7683, 0.6256, 0.1316], ["O", 0.986, 0.6074, 0.0519], ["Nb", 0.5324, 0.8218, 0.8177], ["Nb", 0.1019, 0.5729, 0.9477], ["O", 0.8179, 0.536, 0.3234], ["O", 0.4109, 0.553, 0.6202], ["Nb", 0.724, 0.6302, 0.9826], ["O", 0.4404, 0.092, 0.3138], ["Si", 0.6885, 0.5752, 0.3594], ["O", 0.4716, 0.3027, 0.1462], ["O", 0.6651, 0.9111, 0.7944], ["O", 0.6773, 0.1179, 0.9528], ["O", 0.4925, 0.6769, 0.7494], ["O", 0.9246, 0.2323, 0.5838]]}, "run_times": ["r²SCAN and HSE06 on the channel's crystal in our DFT code (8 atoms): 322 s on 16 vCPUs (Intel Xeon).", "melt and quench of the insulator on the channel with PET-MAD, 10 runs (244 atoms): 637 to 1,493 s each on 16 vCPUs (AMD EPYC, Intel Xeon).", "r²SCAN relaxation of the stack in our DFT code, 10 runs (244 atoms): 249 to 1,093 s each on 16 vCPUs (AMD EPYC, Intel Xeon).", "melt, quench and vibrations of the glass with PET-MAD, on its energy's gradient, 6 runs (104 atoms): 2,928 to 3,468 s each on 4 vCPUs (AMD EPYC, Intel Xeon).", "r²SCAN relaxation of the glass in our DFT code, 6 runs (104 atoms): 152 to 930 s each on 16 vCPUs (AMD EPYC, Intel Xeon).", "levels of the glass in our DFT code, once with HSE06 and twice with dielectric-dependent PBE0, 6 runs (104 atoms): 268 to 694 s each on 16 vCPUs (AMD EPYC, Intel Xeon)."]}